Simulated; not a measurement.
{"formula": "CaAg3Zn2", "space_group": "Cmcm", "property": "plasma frequency and Fermi velocity", "method": {"name": "r²SCAN", "program": "The DFT code and BoltzTraP2 26.3.1", "known_error": "In our tests on 28 metals, its plasma frequencies missed the measured ones by 13% in the median and were mostly too high, most of all in the magnets Fe and FeSn, at 1.7 and 2.6 times the measured."}, "notes": ["BoltzTraP2 interpolated the bands from 2652 irreducible k-points. The sums over the Fermi surface are at 300 K, without spin–orbit coupling. The plasma frequency is Drude's, unscreened. All electrons are taken to have one mean free path λ, which isn't calculated. Correlations that make electrons heavier are left out."], "values": {"plasma_frequency_eV": 5.28, "rms_fermi_velocity_1e5_m_per_s": 7.88, "resistivity_times_mean_free_path_1e-16_ohm_m2": 14.7, "lowest_plasma_frequency_eV": 3.86, "highest_plasma_frequency_eV": 6.03, "resistivity_times_mean_free_path_along_best_axis_1e-16_ohm_m2": 11.5, "resistivity_times_mean_free_path_along_worst_axis_1e-16_ohm_m2": 24.5}, "structure": {"cell": {"a": 10.084, "b": 9.01, "c": 5.235}, "sites": [["Ca", "4c", 0, 0.1786, 0.25], ["Ag", "4c", 0, 0.5454, 0.25], ["Ag", "8g", 0.1865, 0.767, 0.25], ["Zn", "8e", 0.2661, 0, 0]], "relaxed_in": "r²SCAN", "starting_structure": "a calculated one from the Alexandria database"}, "ground_state": {"method": "r²SCAN", "program": "dft", "energy_above_hull_meV_per_atom": 36, "magnetic_order": "none"}, "notes_on_the_results": {"notes": ["The plasma frequency is 6.03 eV along c, 5.68 along b and 3.86 along a, with a root mean square of 5.28. On their own k-mesh, these sums have 0.34 states per eV and atom at the Fermi level.", "The resistivity times λ is 11.5 × 10⁻¹⁶ Ω m² along c, 13.1 along b and 24.5 along a, with a harmonic mean of 14.7."]}, "run_times": {"this_property": ["r²SCAN single point with band energies, 12 runs (12 atoms, 200 k-points): from 13 s (bands at 63 k-points) to 67 s (bands at 884 k-points) on 16 vCPUs, summing to 6.2 min.", "BoltzTraP2, band interpolation and Boltzmann transport, 5 runs (12 atoms): from 7 s (7 bands, 155 irreducible k-points) to 39 s (7 bands, 2,652 irreducible k-points) on 4 vCPUs (Intel Xeon), summing to 72 s.", "Together these used 1.7 vCPU-hours."]}}